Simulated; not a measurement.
{"guest": "C", "face": "RhAl(110)", "about": "C in place of Al, from the face inwards. That bears on whether it gathers at the face of a growing film of RhAl, or is buried in it. The face was cut from the crystal with a = 2.99 Å, with Al and Rh outermost.", "method": "Plane-wave PAW DFT in VASP 6.6.1, with its usual datasets at 450 eV. rev-vdW-DF2 made the structures, from the proposals of the learned potential PET-MAD. RPBE, BEEF-vdW and r²SCAN+rVV10 are single points on those, with all lengths scaled to each one's own lattice. The face is an ideal one, in a small cell with no other defect, and energies are electronic unless they say otherwise. The slab is Al36Rh36, 10.7 Å thick with its lowest 24 atoms held, in a cell of 0.76 nm² by 24.1 Å. Its k-mesh is 3×3 for structures and 4×4 shifted for energies, which are extrapolated from a Gaussian smearing of 0.2 eV, and have a dipole correction. The slab's runs have no spin, and each state was tested for a magnet from one start in rev-vdW-DF2. Against rev-vdW-DF2's, lengths are +1.1% in RPBE, +0.7% in BEEF-vdW, -0.5% in r²SCAN+rVV10. The guest is counted from CH4 less 2 H2, in the gas, and the atom that it replaces from solid Al, which needn't be in equilibrium with this compound.", "search": "One Al atom was replaced in each of 3 of its planes. At each site, PET-MAD relaxed 32 starts up to 1.5 Å off the site, and DFT the lowest one or two that stayed within 2.4 Å of it and left the other atoms on theirs. Any structure in which whole planes of the film had slid was set aside, even if lower, since these values are for the unfaulted film. The guest may be lower between the atoms, on top of the face, or where a neighbour has filled the site, none of which is sought here, and nor is any barrier.", "known_errors": ["Our check against measurements, mostly quoted ones, had only lone atoms in pure metals, with no halogen and only two on a lattice site. It added the interstitials' zero-point energies. For the deepest H's energy against the enthalpy of solution in the bulk, in 14 cases (H), rev-vdW-DF2 was off by a mean 0.11 eV (24% of their mean size), and by 21% in the changes between them, which met our mark. The first figure is 42% in RPBE, 52% in BEEF-vdW and 23% in r²SCAN+rVV10. For the face's state against the deepest, beside the enthalpy of segregation, in 15 cases (C, S, Si and H), rev-vdW-DF2 was off by a mean 0.29 eV (23% of their mean size), and by 56% in the changes between them, which missed our mark. The first figure is 25% in RPBE, 25% in BEEF-vdW and 30% in r²SCAN+rVV10. Those on a lattice site were off by 0.70 eV (50%) and 0.75 eV (79%), against measurements that we had marked beforehand as weak.", "In random samples, the differences between a case's states and tops moved by a mean 0.01 eV (1% of their mean size) and at most 0.10 eV, in 174 cases, with two more k-points each way in rev-vdW-DF2. Lone atoms' formation energies then moved by a mean 0.01 eV (1% of their mean size) and at most 0.14 eV, in 171 cases. The Bader charges' grid wasn't tested.", "Our DFT code, a second code with its own datasets, differed on the energies between states and tops by a mean 0.02 eV (1% of their mean size) and at most 0.14 eV, in 122 cases, and in r²SCAN+rVV10 by a mean 0.02 eV (1% of their mean size) and at most 0.15 eV, in 122 cases. It didn't repeat the formation energies.", "On lattice sites, a larger slab moved those differences in rev-vdW-DF2 by a mean 0.11 eV (13% of their mean size) and at most 0.53 eV, in 18 cases, and the formation energies by a mean 0.09 eV (5% of their mean size) and at most 0.59 eV, in 20 cases.", "Between the atoms, a larger slab moved those differences in rev-vdW-DF2 by a mean 0.08 eV (4% of their mean size) and at most 0.37 eV, in 9 cases, and the formation energies by a mean 0.05 eV (4% of their mean size) and at most 0.20 eV, in 9 cases.", "With three times the starts, on the same potential, 1 of 119 states and 1 of 15 tops were new or over 0.05 eV lower."], "sites": [{"site_under_the_outermost_atoms_Å": 0.0, "the_guest_lies": "beside or over the vacancy, rather than in it", "formation_energy_eV": {"rev-vdW-DF2": 5.33, "RPBE": 5.5, "BEEF-vdW": 5.35, "r²SCAN+rVV10": 5.72, "range": "0.39 eV, 7% of their mean size", "signs": "agree"}, "energy_over_that_at_4.3_Å_eV": {"rev-vdW-DF2": -0.95, "RPBE": -1.04, "BEEF-vdW": -1.11, "r²SCAN+rVV10": -1.16, "range": "0.21 eV, 20% of their mean size", "signs": "agree"}, "in_rev-vdW-DF2": {"move_off_the_site_Å": 1.19, "height_over_the_clean_face's_outermost_atoms_Å": -0.04, "nearest_neighbours_Å": {"Rh": [1.92, 1.92, 2.24], "Al": [2.12]}, "bader_charge_e": -0.75, "largest_move_of_a_film_atom_Å": 0.36, "it_and_its_neighbours_Å": "C 0.00 0.00 -0.04; Rh -1.69 -0.90 -0.20; Rh 1.88 0.36 -0.21; Al 0.70 -1.99 0.17; Rh 0.09 -0.26 -2.27"}}, {"site_under_the_outermost_atoms_Å": 2.2, "the_guest_lies": "beside or over the vacancy, rather than in it", "formation_energy_eV": {"rev-vdW-DF2": 5.35, "RPBE": 5.69, "BEEF-vdW": 5.59, "r²SCAN+rVV10": 5.84, "range": "0.49 eV, 9% of their mean size", "signs": "agree"}, "energy_over_that_at_4.3_Å_eV": {"rev-vdW-DF2": -0.92, "RPBE": -0.85, "BEEF-vdW": -0.87, "r²SCAN+rVV10": -1.03, "range": "0.18 eV, 20% of their mean size", "signs": "agree"}, "in_rev-vdW-DF2": {"move_off_the_site_Å": 1.31, "height_over_the_clean_face's_outermost_atoms_Å": -1.27, "nearest_neighbours_Å": {"Rh": [1.94, 1.94, 2.08, 2.08], "Al": [2.21]}, "bader_charge_e": -0.72, "largest_move_of_a_film_atom_Å": 0.5, "it_and_its_neighbours_Å": "C 0.00 0.00 -1.27; Rh 1.31 -1.05 -0.31; Rh 0.36 1.64 -0.30; Rh -1.55 0.97 -2.26; Rh -0.60 -1.73 -2.26; Al -1.32 -0.48 0.44"}}, {"site_under_the_outermost_atoms_Å": 4.3, "the_guest_lies": "beside or over the vacancy, rather than in it", "formation_energy_eV": {"rev-vdW-DF2": 6.27, "RPBE": 6.54, "BEEF-vdW": 6.46, "r²SCAN+rVV10": 6.87, "range": "0.60 eV, 9% of their mean size", "signs": "agree"}, "in_rev-vdW-DF2": {"move_off_the_site_Å": 1.19, "height_over_the_clean_face's_outermost_atoms_Å": -3.49, "nearest_neighbours_Å": {"Rh": [1.98, 1.98, 2.06, 2.06], "Al": [2.11]}, "bader_charge_e": -0.73, "largest_move_of_a_film_atom_Å": 0.3, "it_and_its_neighbours_Å": "C 0.00 0.00 -3.49; Rh 1.23 -1.08 -2.37; Rh 0.28 1.61 -2.37; Rh -0.67 -1.76 -4.33; Rh -1.62 0.95 -4.33; Al -1.38 -0.49 -1.97"}}], "doubts": ["Some of these results are doubtful; see the notes after them."], "notes_on_the_results": {"doubts": ["The state at 2.2 Å may be a magnet, as its test with spin gave no usable energy."]}, "run_times": ["rev-vdW-DF2 single points on a crystal at several volumes in VASP, 2 runs (1 to 2 atoms): 364 to 419 s each on 16 vCPUs (AMD EPYC).", "RPBE single points on a crystal at several volumes in VASP, 2 runs (1 to 2 atoms): 19 to 27 s each on 16 vCPUs (AMD EPYC).", "BEEF-vdW single points on a crystal at several volumes in VASP, 2 runs (1 to 2 atoms): 347 to 402 s each on 16 vCPUs (AMD EPYC).", "r²SCAN+rVV10 single points on a crystal at several volumes in VASP, 2 runs (1 to 2 atoms): 100 to 111 s each on 16 vCPUs (AMD EPYC).", "a search with the learned potential PET-MAD, 4 runs (72 atoms): 47 to 75 s each on 16 vCPUs (AMD EPYC).", "rev-vdW-DF2 relaxation of a slab in VASP, with the learned potential PET-MAD choosing the steps, 9 runs (72 atoms): 763 to 1,356 s each on 16 vCPUs (AMD EPYC, Intel Xeon).", "rev-vdW-DF2 single point on a slab in VASP, with Bader's charges by critic2, 4 runs (72 atoms): 408 to 617 s each on 16 vCPUs (AMD EPYC, Intel Xeon).", "RPBE, BEEF-vdW and r²SCAN+rVV10 single points on a slab in VASP, 4 runs (72 atoms): 2,353 to 3,316 s each on 16 vCPUs (AMD EPYC, Intel Xeon).", "rev-vdW-DF2 test for spin in VASP, 4 runs (72 atoms): 1,609 to 11,727 s each on 16 vCPUs (AMD EPYC, Intel Xeon).", "rev-vdW-DF2 relaxation of a molecule, and its single points in four functionals, in VASP, 2 runs (2 to 5 atoms): 132 to 153 s each on 16 vCPUs (AMD EPYC)."]}